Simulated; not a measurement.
{"formula": "La4N3F", "space_group": "Cmmm", "property": "plasma frequency and Fermi velocity", "method": {"name": "r²SCAN", "program": "The DFT code and BoltzTraP2 26.3.1", "known_error": "In our tests on 28 metals, its plasma frequencies missed the measured ones by 13% in the median and were mostly too high, most of all in the magnets Fe and FeSn, at 1.7 and 2.6 times the measured."}, "notes": ["BoltzTraP2 interpolated the bands from 4394 irreducible k-points. The sums over the Fermi surface are at 300 K, without spin–orbit coupling. The plasma frequency is Drude's, unscreened. All electrons are taken to have one mean free path λ, which isn't calculated. Correlations that make electrons heavier are left out."], "values": {"plasma_frequency_eV": 4.22, "rms_fermi_velocity_1e5_m_per_s": 6.19, "resistivity_times_mean_free_path_1e-16_ohm_m2": 17.8, "lowest_plasma_frequency_eV": 3.92, "highest_plasma_frequency_eV": 4.51, "resistivity_times_mean_free_path_along_best_axis_1e-16_ohm_m2": 15.8, "resistivity_times_mean_free_path_along_worst_axis_1e-16_ohm_m2": 19.7}, "structure": {"cell": {"a": 7.51, "b": 10.492, "c": 3.714}, "sites": [["La", "4g", 0.2652, 0, 0], ["La", "4j", 0, 0.2552, 0.5], ["N", "2c", 0.5, 0, 0.5], ["N", "4e", 0.25, 0.25, 0], ["F", "2d", 0, 0, 0.5]], "relaxed_in": "r²SCAN", "starting_structure": "a calculated one from the Alexandria database"}, "ground_state": {"method": "r²SCAN", "program": "dft", "energy_above_hull_meV_per_atom": 23, "magnetic_order": "none"}, "notes_on_the_results": {"notes": ["The plasma frequency is 4.51 eV along c, 4.20 along b and 3.92 along a, with a root mean square of 4.22. On their own k-mesh, these sums have 0.33 states per eV and atom at the Fermi level.", "The resistivity times λ is 15.8 × 10⁻¹⁶ Ω m² along c, 18.5 along b and 19.7 along a, with a harmonic mean of 17.8."]}, "run_times": {"this_property": ["r²SCAN single point with band energies (8 atoms, 324 k-points, bands at 96 k-points): 22 s on 4 vCPUs (AMD EPYC).", "r²SCAN single point with band energies, 9 runs (8 atoms, 324 k-points): from 12 s (bands at 320 k-points) to 60 s (bands at 2,197 k-points) on 16 vCPUs (AMD EPYC), summing to 3.5 min.", "BoltzTraP2, band interpolation and Boltzmann transport, 4 runs (8 atoms, 3 bands): from 4 s (96 irreducible k-points) to 17 s (1,547 irreducible k-points) on 4 vCPUs (AMD EPYC), summing to 31 s.", "BoltzTraP2, band interpolation and Boltzmann transport (8 atoms, 3 bands, 4,394 irreducible k-points): 2.8 min on 32 vCPUs (AMD EPYC).", "Together these used 2.5 vCPU-hours."]}}